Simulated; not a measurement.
{"formula": "Ge3Se2I2", "space_group": "C2/m", "property": "electric field gradients and quadrupole couplings", "method": {"name": "r²SCAN+rVV10", "program": "dft", "known_error": "In our tests on 74 crystals, 83 quadrupole couplings of various elements lay typically 10% from the measured ones, and within 25% four times in five, though small ones can be far off."}, "notes": ["The gradients are for atoms at rest. Vzz is the tensor's principal value of largest size. A coupling is the size of eQVzz/h, for the isotope's tabulated quadrupole moment Q (Stone, IAEA, INDC(NDS)-0833, 2021). A site's number counts its element's sites in the structure's order.", "Spin–orbit coupling is left out, which can move the gradients at and beside I. In our tests it moved some heavy elements' by next to nothing, and Bi's in Bi₂Se₃ by over half."], "caution": "The crystal's structure or ground state is in some doubt; see the notes after the results.", "values": {"sites": {"Ge1": {"Vzz_1e21_V_per_m2": 2.11, "asymmetry": 0.04, "isotope": "73Ge", "quadrupole_coupling_size_MHz": 10.0, "highest_NQR_line_MHz": 1.67}, "Ge2": {"Vzz_1e21_V_per_m2": -7.49, "asymmetry": 0.05, "isotope": "73Ge", "quadrupole_coupling_size_MHz": 35.5, "highest_NQR_line_MHz": 5.91}, "Se": {"Vzz_1e21_V_per_m2": -4.51, "asymmetry": 0.37}, "I": {"Vzz_1e21_V_per_m2": 14.5, "asymmetry": 0.42, "Vzz_axis": "along c", "isotope": "127I", "quadrupole_coupling_size_MHz": 241, "highest_NQR_line_MHz": 69.8}}}, "structure": {"cell": {"a": 13.218, "b": 4.061, "c": 7.563, "beta": 98.97}, "sites": [["Ge", "2a", 0, 0, 0], ["Ge", "4i", 0.2528, 0, 0.7944], ["Se", "4i", 0.3706, 0, 0.096], ["I", "4i", 0.1163, 0, 0.3662]], "relaxed_in": "r²SCAN+rVV10", "starting_structure": "a guess, made by putting other elements into a known structure and scaling its cell"}, "ground_state": {"method": "r²SCAN+rVV10", "program": "dft", "energy_above_hull_meV_per_atom": 61, "magnetic_order": "none"}, "notes_on_the_results": {"notes": ["By Löwdin's projections, I's p orbital along the axis of Vzz holds 1.64 electrons, and the two across it 1.73 each on average. These counts move charge from anions to cations, so they compare only between sites with like neighbours, and to about 0.03 electron. In our tests an imbalance of under 0.2 electron followed the gradient poorly.", "The remaining notes are on the crystal's structure and ground state.", "At its size, the gap in r²SCAN+rVV10 is typically 20 to 40% too narrow, by our tests, and can be under half the real one."]}, "run_times": {"this_property": ["r²SCAN+rVV10 single point with electric field gradients (7 atoms, 200 k-points): 27 s on 4 vCPUs (Intel Xeon).", "r²SCAN+rVV10 single point (7 atoms, 200 k-points): 33 s on 4 vCPUs (Intel Xeon).", "Together these used 4.0 vCPU-minutes."]}}